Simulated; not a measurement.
{"formula": "Th", "space_group": "Im-3m", "property": "optical response and colour of a metal", "method": {"name": "r²SCAN", "program": "dft", "known_error": "In our tests on 21 metals, its reflectance near 633 nm missed the measured one by 4 percentage points in the median, but by 19 to 28 in copper, TiN and AuAl₂, and in an earlier test by 38 in VN."}, "notes": ["The spectrum is that of independent particles, without local fields or spin–orbit coupling. The free electrons' damping isn't calculated, but taken as 0.1 eV. The transitions between bands are smeared by 0.1 eV, and their lifetimes, which would smooth peaks and dips, are left out.", "A reflectance is a flat surface's at normal incidence, and the colour is that of its mirror reflection in daylight. They and ε are means over polarisations. The film is free-standing and has that mean ε, and the sunlight is AM1.5G. The sphere is far smaller than the wavelength, and a value for a range is a mean over photon energy. The dip is the lowest clear local minimum from 390 to 750 nm, and its place is only rough.", "The lowest plasmon is taken as the first energy at which ε₁ rises through zero with an ε₂ under 2, or under 5 if that zero is sharp. The strongest peak of energy loss can lie far higher. Over 8 eV ε₁ often grazes zero, so the plasmon can be many eV wide, and another zero could have counted. Its energy hasn't been tested against measurement.", "The remaining notes are on the crystal's structure and ground state.", "A real form can lie above another if it is made at high pressure or temperature. DFT can also misrank two forms, as r²SCAN puts rutile above anatase, and hcp Co above bcc."], "values": {"unscreened_plasma_energy_of_free_electrons_eV": 6.56, "lowest_plasmon_eV": 11.67, "interband_onset_eV": null, "reflectance_percent": {"450 nm": 74, "550 nm": 76, "633 nm": 74, "650 nm": 76}, "permittivity_at_633_nm": {"ε1": -20, "ε2": 26}, "dip_in_reflectance": {"wavelength_nm": 610, "reflectance_percent": 73}, "interband_ε2": {"0.5 eV": 136, "0.75 eV": 106, "1 eV": 85, "1.25 eV": 70, "1.5 eV": 39, "2 eV": 26, "3 eV": 13, "5 eV": 3.4}, "plasmonic_quality_−ε1/ε2_at_633_nm": 0.78, "colour_CIELAB": {"L*": 90, "a*": -2, "b*": 0, "C*": 2}, "sunlight_absorbed_by_an_opaque_piece_percent": 20, "daylight_through_a_10_nm_film_percent": 12, "absorption_of_a_small_sphere_in_water_um2_per_um3": {"400 to 700 nm": 8.0, "700 to 1350 nm": 1.7}, "mean_interband_ε2_from_800_to_2500_nm": 85}, "structure": {"cell": {"a": 4.019}, "sites": [["Th", "2a", 0, 0, 0]], "relaxed_in": "r²SCAN", "starting_structure": "a calculated one from the Materials Project"}, "ground_state": {"method": "r²SCAN", "program": "dft", "energy_above_hull_meV_per_atom": 163, "magnetic_order": "none"}, "notes_on_the_results": {"notes": ["With the transitions between bands, the lowest plasmon lies at 11.67 eV, where the mean ε₁ rises through zero and ε₂, with the free electrons' part, is 0.49.", "Up to 8 eV, the mean ε₂ of the transitions between bands has local peaks of 11 at 6.0 eV and 3.9 at 7.2 eV. It is already over 1 at 0.3 eV, the lowest energy that is looked at, so no onset is given. A clear window, in which it stays under 1 just above the plasmon, is looked for only where the plasmon lies under 5 eV.", "Between 0.5 and 5 eV, a small sphere of it in water absorbs with its most prominent peak at 4.91 eV, where its cross-section for each volume is 154 μm² per μm³ and ε is −3.3 + 3.4i. The sphere's plasmon needs ε₁ near −3.5 and a small ε₂.", "The remaining notes are on the crystal's structure and ground state.", "The crystal lies 163 meV per atom above another structure of this formula, a measured one (COD 9008485) in space group Fm-3m."]}, "run_times": {"this_property": ["r²SCAN single point with independent-particle optics (1 atom, 13×13×13 k-mesh, 29 bands, k·p interpolation between the k-points): 27 s on 4 vCPUs (AMD EPYC)."]}}